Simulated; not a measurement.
{"formula": "CsAgMnSe2", "space_group": "I-4m2", "property": "relaxed structure and formation energy", "method": {"name": "r²SCAN+rVV10", "program": "dft"}, "notes": ["A learned potential took the relaxation's first steps, and DFT finished it. No distortion of lower symmetry was looked for, except any that an order of spins or orbitals brings, so the crystal may be unstable against one.", "The hull is built from a list of measured and predicted phases of these elements, in the same method. Most of those were relaxed by a learned potential and then loosely by DFT, which in a few left the potential's cell as it was.", "In our tests the cohesive energies of 22 transition metals missed by 0.4 eV per atom on average, and a compound carries its elements' errors in proportion.", "The formation energy is relative to bcc Cs, fcc Ag, antiferromagnetic δ-Mn (lower in r²SCAN+rVV10 than its usual form) and trigonal Se.", "Our list of phases has no other structure of this formula, so none was compared.", "Its gap is called direct or indirect in the zone of the magnetic cell, which is twice as large as the crystal's primitive cell and folds its bands.", "Without a U, the gap in r²SCAN+rVV10 of a compound with moments on an open d shell can be several times too narrow.", "r²SCAN+rVV10 can choose the wrong magnetic order, or give one to a crystal that really has none."], "structure": {"cell": {"a": 4.29, "c": 14.689}, "sites": [["Cs", "2a", 0, 0, 0], ["Ag", "2c", 0, 0.5, 0.25], ["Mn", "2d", 0, 0.5, 0.75], ["Se", "4e", 0, 0, 0.3549]], "relaxed_in": "r²SCAN+rVV10", "before_relaxation": {"source": "a guess, made by putting other elements into another crystal's structure, and relaxing or resizing it with learned potentials", "space_group": "I-4m2", "cell": {"a": 4.37, "c": 14.98}, "sites": [["Cs", "2a", 0, 0, 0], ["Ag", "2c", 0, 0.5, 0.25], ["Mn", "2d", 0, 0.5, 0.75], ["Se", "4e", 0, 0, 0.3519]]}}, "values": {"formation_energy_eV_per_atom": -0.942, "energy_above_hull_meV_per_atom": 11, "cohesive_energy_eV_per_atom": 3.5, "band_gap_eV": 1.99, "gap_is_direct": true, "least_direct_gap_eV": 1.99, "density_g_per_cm3": 5.57, "volume_Å3_per_atom": 27.03, "magnetic_order": "antiferromagnetic", "kind_of_order_is_decided_in_this_method": true, "net_moment_μB_per_formula_unit": 0.0, "dimensions_of_bonding": 3, "is_polar": false, "nearest_neighbours_Å": {"Ag–Se": 2.64, "Mn–Se": 2.64, "Cs–Se": 3.71}, "neighbours": {"Cs": "8 Se at 3.71 Å [CsSe₈ cube]", "Ag": "4 Se at 2.64 Å and 4 Mn at 3.03 Å [AgSe₄ tetrahedron]", "Mn": "4 Se at 2.64 Å and 4 Ag at 3.03 Å [MnSe₄ tetrahedron]", "Se": "2 Ag at 2.64 Å, 2 Mn at 2.64 Å and 4 Cs at 3.71 Å"}, "lowest_mixture_of_other_formulas": [{"formula": "Cs2Mn3Se4", "space_group": "Ibam", "share_of_atoms": 0.6, "formation_energy_eV_per_atom": -1.233, "structure_is_from": "the Materials Project"}, {"formula": "CsAg3Se2", "space_group": "C2/m", "share_of_atoms": 0.4, "formation_energy_eV_per_atom": -0.534, "structure_is_from": "the Materials Project"}], "energy_above_that_mixture_meV_per_atom": 11}, "notes_on_the_results": {"notes": ["Through its 4 Se, Ag shares edges with 4 Mn, and corners with 4 Ag (Ag–Se–Ag 109°). Through its 4 Se, Mn shares edges with 4 Ag, and corners with 4 Mn (Mn–Se–Mn 109°). That count leaves out Cs.", "The relaxed crystal is itself among the listed phases, one built by analogy with a form of CsLiMnSe₂."], "on_the_method": {"known_error": "On compounds with a large volume per atom in our tests, it missed measured formation enthalpies by 0.06 eV per atom and volumes by 1.7% on average. Its competing phases and elements may have used any of our builds. Put on one zero, their energies agreed within 0.13 meV per atom in nine of ten, but about one magnetic run in fifty ended in another state."}}, "run_times": {"relaxation_and_ground_state": ["The learned potential PET-OMat, first guess at the structure, which DFT may not use (5 atoms): 7 s on 4 vCPUs (AMD EPYC).", "r²SCAN+rVV10 single point, 7 runs (spin-polarised): from 10 s (5 atoms, 64 k-points, light settings) to 23 s (5 atoms, 288 k-points) on 4 vCPUs (Intel Xeon), summing to 1.9 min.", "r²SCAN+rVV10 single point (10 atoms, 144 k-points, spin-polarised): 21 s on 16 vCPUs (Intel Xeon).", "r²SCAN+rVV10 relaxation (5 atoms, 64 k-points, spin-polarised, 5 steps): 20 s on 4 vCPUs (Intel Xeon).", "r²SCAN+rVV10 relaxation (10 atoms, 36 k-points, spin-polarised, 4 steps): 16 s on 16 vCPUs (Intel Xeon).", "r²SCAN+rVV10 single point with band energies, 2 runs (10 atoms, 144 k-points, spin-polarised): 26 s (bands at 20 k-points) and 31 s (bands at 63 k-points) on 16 vCPUs (Intel Xeon).", "Together these used 34 vCPU-minutes."]}}